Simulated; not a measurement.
{"formula": "Mg2Ru2Sn", "space_group": "P4/mbm", "property": "Bader charges", "method": {"name": "r²SCAN, with Bader's analysis of the density", "program": "our DFT code", "known_error": "In our tests on over 100 crystals, our DFT code's and VASP's mean charges of an element differed by 0.01 e in the median, and by about 0.3 e at most, in perchlorates, where our DFT code's match a calculation with all the electrons."}, "notes": ["A Bader charge is not an oxidation state: in a salt it's usually smaller, and in an alloy it also counts how the atoms share the space.", "Our own script averages the atoms' charges, and gives any maximum of the density on a bond between two like atoms of a non-metal or metalloid to those atoms.", "Electrons between the atoms, as in an electride, count as an atom's unless the density has a maximum there.", "The values leave out spin–orbit coupling.", "The remaining notes are on the crystal's structure and ground state.", "The magnetic orders were compared without spin–orbit coupling, which is strong on Ru, and can change which is lowest."], "caution": "The crystal's structure or ground state is in some doubt; see the notes after the results.", "values": {"mean_charges_e": {"Mg": 1.57, "Ru": -1.5, "Sn": -0.13}, "mean_basin_volumes_Å3": {"Mg": 6.3, "Ru": 27.2, "Sn": 24.4}}, "structure": {"cell": {"a": 6.583, "c": 4.216}, "sites": [["Mg", "4g", 0.1645, 0.6645, 0], ["Ru", "4h", 0.3694, 0.8694, 0.5], ["Sn", "2b", 0, 0, 0.5]], "relaxed_in": "r²SCAN", "starting_structure": "a calculated one from the Alexandria database"}, "ground_state": {"method": "r²SCAN", "program": "our DFT code", "energy_above_hull_meV_per_atom": 86, "magnetic_order": "ferromagnetic", "kind_of_order_is_decided_in_this_method": false}, "notes_on_the_results": {"notes": ["The remaining notes are on the crystal's structure and ground state.", "The magnetic order is undecided, since the lowest states are too close to rank with confidence. DFT often gives a metal weak moments that the real one lacks, so this one's may not be real."]}, "run_times": {"this_property": ["Our DFT code, r²SCAN single point with Bader charges (10 atoms, 512 k-points, spin-polarised): 30 s on 16 vCPUs (Intel Xeon)."]}}